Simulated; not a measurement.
{"formula": "K4Pa3NpN8", "space_group": "R-3m", "property": "relaxed structure and formation energy", "method": {"name": "r²SCAN", "program": "dft", "known_error": "On compounds of Pa to Cm in our tests, with or without rVV10, it missed over 50 measured formation enthalpies by 0.07 to 0.08 eV per atom and 147 volumes by 2.2% on average. Its competing phases and elements may have used any of our builds."}, "notes": ["A learned potential took the relaxation's first steps, and DFT finished it. No distortion of lower symmetry was looked for, except any that an order of spins or orbitals brings, so the crystal may be unstable against one.", "The values with spin–orbit coupling rest on a further run, with no atom moved and the spins started along c. All the others leave it out. With Pa to Cm we haven't tested the coupling's effect on the formation energy against measurement, and it can differ much between functionals and between programs.", "In our tests the cohesive energies of Th to Cm missed by up to 1 eV per atom.", "A label such as K1 counts that element's sites, in the structure's order.", "The formation energy is relative to bcc K, tetragonal Pa, α-Np and N₂ molecules.", "Our list of phases has no other structure of this formula, so none was compared.", "Few compounds of Pa have been made, so a missing competing phase is likelier than usual.", "A partly filled 5f shell has several states in r²SCAN, and a calculation can end in one that is up to 0.1 eV per atom above the lowest, with another gap and another ranking of the magnetic orders.", "The moments on neptunium are the spins alone, without the orbital moment, which opposes the spin and is usually as large or larger. The real moments on neptunium, and their order, may be quite different, or they may vanish.", "Protactinium and neptunium have no stable isotopes, so this crystal is radioactive.", "With spin–orbit coupling a gap in r²SCAN is usually too narrow, so it needn't be nearer the real one than the gap without.", "r²SCAN can choose the wrong magnetic order, or give one to a crystal that really has none."], "caution": "Some of these results are doubtful; see the notes after them.", "values": {"formation_energy_eV_per_atom": -1.319, "energy_above_hull_meV_per_atom": 21, "cohesive_energy_eV_per_atom": 5.39, "band_gap_eV": 0.96, "density_g_per_cm3": 7.02, "volume_Å3_per_atom": 17.72, "magnetic_order": "ferromagnetic", "kind_of_order_is_decided_in_this_method": false, "net_moment_μB_per_formula_unit": 2.0, "formation_energy_with_spin_orbit_eV_per_atom": -1.345, "band_gap_with_spin_orbit_eV": 0.78, "dimensions_of_bonding": 3, "is_polar": false, "nearest_neighbours_Å": {"Np–N": 2.29, "Pa–N": 2.31, "K–N": 2.99}, "neighbours": {"K1": "6 N at 3.01 Å", "K2": "6 N at 2.99 Å", "Pa": "6 N (2 at 2.31 and 4 at 2.32 Å), 4 Pa at 3.58 Å and 2 Np at 3.58 Å [PaN₆ octahedron, angles 77 to 103°]", "Np": "6 N at 2.29 Å and 6 Pa at 3.58 Å [NpN₆ octahedron, angles 78 to 102°]", "N1": "3 Pa at 2.31 Å and 3 K at 2.99 Å", "N2": "1 Np at 2.29 Å, 2 Pa at 2.32 Å and 3 K (2 at 2.99 and 1 at 3.01 Å)"}, "shortest_distances_of_other_pairs_Å": {"K–K": 3.58, "K–Pa": 3.8, "K–Np": 3.8}, "lowest_mixture_of_other_formulas": [{"formula": "KPaN2", "space_group": "R-3m", "share_of_atoms": 0.75, "formation_energy_eV_per_atom": -1.409, "structure_is_from": "Alexandria"}, {"formula": "KNpN2", "space_group": "C2/m", "share_of_atoms": 0.25, "formation_energy_eV_per_atom": -1.132, "structure_is_from": "Alexandria"}], "energy_above_that_mixture_meV_per_atom": 21}, "structure": {"cell": {"a": 7.167, "c": 19.125}, "sites": [["K", "3a", 0, 0, 0], ["K", "9e", 0.5, 0, 0], ["Pa", "9d", 0.5, 0, 0.5], ["Np", "3b", 0, 0, 0.5], ["N", "6c", 0, 0, 0.2205], ["N", "18h", 0.1653, 0.8347, 0.5535]], "relaxed_in": "r²SCAN", "before_relaxation": {"source": "a calculated one from the Alexandria database", "space_group": "R-3m", "cell": {"a": 7.191, "c": 19.24}, "sites": [["K", "3a", 0, 0, 0], ["K", "9e", 0.5, 0, 0], ["Pa", "9d", 0.5, 0, 0.5], ["Np", "3b", 0, 0, 0.5], ["N", "6c", 0, 0, 0.2197], ["N", "18h", 0.1643, 0.8357, 0.5528]]}}, "notes_on_the_results": {"notes": ["The hull is built from a list of measured and predicted phases of these elements, in the same method. Most of those were relaxed by a learned potential and then loosely by DFT, which in a few left the potential's cell as it was. Where a further search of such a phase's structure and magnetic order ended lower and lowers the hull, that result counts.", "Through its 6 N, Pa shares edges with 4 Pa and 2 Np. Through its 6 N, Np shares edges with 6 Pa. That count leaves out K.", "The magnetic order is undecided, since an order that lay near or below parallel spins in rougher runs has no final run on this structure.", "A distortion to a lower symmetry strains the crystal by up to 0.9% and shifts atoms by up to 0.08 Å, which is averaged out in the structure that is given. Before that averaging, Np has 6 N (4 at 2.24 and 2 at 2.39 Å).", "Whether the band gap is direct is left open, since the calculated cell is nearly 4 copies of a smaller one, whose bands it folds together. r²SCAN puts the filled 5f levels of neptunium too high and the empty ones too low, so the real gap may be much wider than r²SCAN's.", "Spin–orbit coupling changes the gap by at most a third, and on average narrows the direct gaps by under a third of the least one, so the bands are taken not to be inverted by it."]}, "run_times": {"relaxation_and_ground_state": ["The learned potential PET-OMat, first guess at the structure, which DFT may not use (16 atoms): 13 s on 4 vCPUs (AMD EPYC).", "r²SCAN single point, 3 runs (16 atoms): from 59 s (196 k-points, light settings) to 1.9 min (4×4×4 k-mesh, spin-polarised, light settings) on 4 vCPUs (Intel Xeon), summing to 4.5 min.", "r²SCAN single point, 18 runs (spin-polarised): from 24 s (16 atoms, 4×4×4 k-mesh, light settings) to 4.3 min (32 atoms, 100 k-points) on 16 vCPUs, summing to 36 min.", "r²SCAN relaxation, 5 runs (spin-polarised): from 2.5 min (16 atoms, 162 k-points, 7 steps) to 14 min (32 atoms, 100 k-points, 6 steps) on 16 vCPUs, summing to 37 min.", "r²SCAN single point with band energies, 3 runs (16 atoms, spin-polarised): from 40 s (48 k-points, bands at 15 k-points) to 77 s (135 k-points, bands at 116 k-points) on 16 vCPUs (Intel Xeon), summing to 3.0 min.", "r²SCAN+SOC single point with band energies, 2 runs (16 atoms, 48 k-points): 3.4 min (bands at 15 k-points) and 8.2 min (with a search for the band edges over many further k-points) on 16 vCPUs (Intel Xeon).", "Together these used 23 vCPU-hours."]}}